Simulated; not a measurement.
{"formula": "Ba2Fe2P2N", "space_group": "C2/m", "property": "effective masses", "method": {"name": "r²SCAN without spin–orbit coupling or phonons, as the bare bands' conductivity masses, averaged over each edge's carriers at 300 K", "program": "The DFT code and BoltzTraP2 26.3.1", "known_error": "We have no test on magnets, whose masses depend strongly on the functional."}, "notes": ["A carrier's mass is the harmonic mean over directions.", "The distance to the next band is the least at one k-point, among the states within 0.1 eV of the edge.", "The moments are held in their order, which a real crystal may have lost at 300 K. Another order, even of nearly the same energy, can halve or double a heavy mass.", "The magnetic cell is 4 times as large as the crystal's primitive cell. That folds the bands, so the next band can be the same one, brought from another wavevector.", "The remaining notes are on the crystal's structure and ground state.", "r²SCAN's large moments can open a gap in a chalcogenide or pnictide of Fe, Co or Ni that is really a metal, as FeSe is, though a real gap may also be over twice as wide.", "r²SCAN can choose the wrong magnetic order, or give one to a crystal that really has none."], "caution": "Some of these results are doubtful; see the notes after them.", "structure": {"cell": {"a": 11.454, "b": 3.992, "c": 7.459, "beta": 122.07}, "sites": [["Ba", "4i", 0.447, 0, 0.6922], ["Fe", "4i", 0.1799, 0, 0.0649], ["P", "4i", 0.2002, 0, 0.7648], ["N", "2a", 0, 0, 0]], "relaxed_in": "r²SCAN", "starting_structure": "a calculated one from the Alexandria database"}, "values": {"electron_mass_mₑ": 1.3, "electron_masses_by_direction_mₑ": {"normal to the ab plane": 0.77, "along b": 1.6, "along a": 2.1}, "electron_density_of_states_mass_mₑ": 1.6, "effective_density_of_conduction_states_at_300_K_per_cm3": 5e+19, "distance_to_the_next_conduction_band_of_its_spin_eV": 0.23, "hole_mass_mₑ": 2.2, "hole_masses_by_direction_mₑ": {"at 11° from the normal to the bc plane": 1.5, "along b": 2.2, "at 11° from c": 3.5}, "hole_density_of_states_mass_mₑ": 5.0, "effective_density_of_valence_states_at_300_K_per_cm3": 2.8e+20, "distance_to_the_next_valence_band_of_its_spin_eV": 0.0}, "ground_state": {"method": "r²SCAN", "program": "dft", "energy_above_hull_meV_per_atom": 0, "magnetic_order": "antiferromagnetic"}, "notes_on_the_results": {"notes": ["The gap of these bands, 0.46 eV, is well under HSE06's, 1.15, but HSE06 can overstate the gaps of such compounds, so either may be the nearer.", "The real crystal may be a metal, without these band edges.", "The remaining notes are on the crystal's structure and ground state.", "In its magnetic order, a distortion shifts atoms by up to 0.03 Å, which is averaged out in the structure that is given."]}, "run_times": {"this_property": ["r²SCAN single point with band energies, 7 runs (28 atoms, 72 k-points, spin-polarised): from 24 s (bands at 1 k-point) to 2.8 min (bands at 320 k-points) on 16 vCPUs (AMD EPYC), summing to 12 min.", "BoltzTraP2, band interpolation and Boltzmann transport (28 atoms, 18 bands, 646 irreducible k-points): 31 s on 4 vCPUs (AMD EPYC).", "Together these used 3.1 vCPU-hours."]}}